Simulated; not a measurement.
{"series": "Core levels of the products of the adsorption of Sn(NMe2)4 on α-cristobalite SiO₂(101)", "what_changes": "how the surface is ended", "about": "These values are gathered from the members' own records, and the series may have further members that aren't given here. A pair of members is compared in the methods that have both. The methods disagree on it if two put it in opposite orders, each by more than any stated margin, and it's otherwise too close to tell if one is within that margin. Signs are counted likewise. A percentage is null where the mean size is within the margin. Agreement between methods doesn't show that they're right.", "quantities": [{"quantity": "Sn 3d5/2 binding energy from the clean face's vacuum level, in eV", "methods_and_checks": ["Plane-wave PAW DFT in VASP 6.6.1, as the difference of total energies with and without a core hole, corrected on a surface for the hole's periodic images. Each functional takes the same structure, which r²SCAN+rVV10 in our DFT code relaxed, mostly from a learned potential's proposal. Each element's binding energies are tied to one measured line, so the functionals' agreement on their size shows little, and it's their changes between members that test them. The runs have a frozen core, and on our test molecules r²SCAN's 2p shifts of Al, Si, P and S were on average 6 to 7% larger than all-electron PySCF's, by up to 0.6 eV, and some metals' were off by as large a share or more. A small shift whose initial- and final-state parts nearly cancel can be off by a larger one. A member with unlike atoms of an element gives the sort that its note names. Unless the quantity names an element, that atom can be of another element from one member to the next, as the one that binds comes first. Outside metals each face has its own zero, its vacuum level, so a change of binding energy between faces includes that of their potentials, and spectra wouldn't show it as it stands. Members can differ in their site and coverage, and their own records have the known errors."], "members": [{"member": "α-cristobalite SiO₂(101) with 4.9 Si–CH₃ per nm²", "note": "3d5/2 of Sn in C4H12N2Sn (which has no bond to the surface), bonded to 2 N; its sort is unchecked against measurements", "r²SCAN": 490.15, "HSE06": 490.26, "PBEsol": 489.99}, {"member": "α-cristobalite SiO₂(101) with 2.4 OSiMe₃ and 2.4 OH per nm²", "note": "3d5/2 of Sn in C4H12N2Sn (which has no bond to the surface), bonded to 2 N; its sort is unchecked against measurements", "r²SCAN": 490.0, "HSE06": 490.11, "PBEsol": 489.82}], "agreement": {"margin": 0.1, "all methods": {"on_each_member's_sign": {"agree": 2, "disagree": 0}, "on_each_pair's_order": {"agree": 1, "disagree": 0}}, "HSE06 against r²SCAN": {"on_each_member's_sign": {"agree": 2, "disagree": 0}, "on_each_pair's_order": {"agree": 1, "disagree": 0}, "mean_difference": 0.11, "mean_absolute_difference_as_percent_of_the_mean_size": 0.0, "mean_absolute_difference_in_changes_between_members_as_percent_of_their_mean_size": 0.0}, "PBEsol against r²SCAN": {"on_each_member's_sign": {"agree": 2, "disagree": 0}, "on_each_pair's_order": {"agree": 1, "disagree": 0}, "mean_difference": -0.17, "mean_absolute_difference_as_percent_of_the_mean_size": 0.0, "mean_absolute_difference_in_changes_between_members_as_percent_of_their_mean_size": 13.3}}}, {"quantity": "shift from free Sn(NMe2)4's Sn bonded to 4 N, in eV", "methods_and_checks": ["Plane-wave PAW DFT in VASP 6.6.1, as the difference of total energies with and without a core hole, corrected on a surface for the hole's periodic images. Each functional takes the same structure, which r²SCAN+rVV10 in our DFT code relaxed, mostly from a learned potential's proposal. Each element's binding energies are tied to one measured line, so the functionals' agreement on their size shows little, and it's their changes between members that test them. The runs have a frozen core, and on our test molecules r²SCAN's 2p shifts of Al, Si, P and S were on average 6 to 7% larger than all-electron PySCF's, by up to 0.6 eV, and some metals' were off by as large a share or more. A small shift whose initial- and final-state parts nearly cancel can be off by a larger one. A member with unlike atoms of an element gives the sort that its note names. Unless the quantity names an element, that atom can be of another element from one member to the next, as the one that binds comes first. Outside metals each face has its own zero, its vacuum level, so a change of binding energy between faces includes that of their potentials, and spectra wouldn't show it as it stands. Members can differ in their site and coverage, and their own records have the known errors."], "members": [{"member": "α-cristobalite SiO₂(101) with 4.9 Si–CH₃ per nm²", "note": "3d5/2 of Sn in C4H12N2Sn (which has no bond to the surface), bonded to 2 N; counted from free Sn(NMe2)4's Sn bonded to 4 N; its sort is unchecked against measurements", "r²SCAN": -1.33, "HSE06": -1.32, "PBEsol": -1.34}, {"member": "α-cristobalite SiO₂(101) with 2.4 OSiMe₃ and 2.4 OH per nm²", "note": "3d5/2 of Sn in C4H12N2Sn (which has no bond to the surface), bonded to 2 N; counted from free Sn(NMe2)4's Sn bonded to 4 N; its sort is unchecked against measurements", "r²SCAN": -1.48, "HSE06": -1.47, "PBEsol": -1.51}], "agreement": {"margin": 0.1, "all methods": {"on_each_member's_sign": {"agree": 2, "disagree": 0}, "on_each_pair's_order": {"agree": 1, "disagree": 0}}, "HSE06 against r²SCAN": {"on_each_member's_sign": {"agree": 2, "disagree": 0}, "on_each_pair's_order": {"agree": 1, "disagree": 0}, "mean_difference": 0.01, "mean_absolute_difference_as_percent_of_the_mean_size": 0.7, "mean_absolute_difference_in_changes_between_members_as_percent_of_their_mean_size": 0.0}, "PBEsol against r²SCAN": {"on_each_member's_sign": {"agree": 2, "disagree": 0}, "on_each_pair's_order": {"agree": 1, "disagree": 0}, "mean_difference": -0.02, "mean_absolute_difference_as_percent_of_the_mean_size": 1.4, "mean_absolute_difference_in_changes_between_members_as_percent_of_their_mean_size": 13.3}}}, {"quantity": "N 1s binding energy from the clean face's vacuum level, in eV", "methods_and_checks": ["Plane-wave PAW DFT in VASP 6.6.1, as the difference of total energies with and without a core hole, corrected on a surface for the hole's periodic images. Each functional takes the same structure, which r²SCAN+rVV10 in our DFT code relaxed, mostly from a learned potential's proposal. Each element's binding energies are tied to one measured line, so the functionals' agreement on their size shows little, and it's their changes between members that test them. The runs have a frozen core, and on our test molecules r²SCAN's 2p shifts of Al, Si, P and S were on average 6 to 7% larger than all-electron PySCF's, by up to 0.6 eV, and some metals' were off by as large a share or more. A small shift whose initial- and final-state parts nearly cancel can be off by a larger one. A member with unlike atoms of an element gives the sort that its note names. Unless the quantity names an element, that atom can be of another element from one member to the next, as the one that binds comes first. Outside metals each face has its own zero, its vacuum level, so a change of binding energy between faces includes that of their potentials, and spectra wouldn't show it as it stands. Members can differ in their site and coverage, and their own records have the known errors."], "members": [{"member": "α-cristobalite SiO₂(101) with 4.9 Si–CH₃ per nm²", "note": "1s of N in C2H6N, bonded to 2 C, and to Si of the surface; its sort is unchecked against measurements", "r²SCAN": 403.13, "HSE06": 403.15, "PBEsol": 403.22}, {"member": "α-cristobalite SiO₂(101) with 2.4 OSiMe₃ and 2.4 OH per nm²", "note": "1s of N in C2H6N, bonded to 2 C, and to Si of the surface; its sort is unchecked against measurements", "r²SCAN": 402.79, "HSE06": 402.83, "PBEsol": 402.9}], "agreement": {"margin": 0.1, "all methods": {"on_each_member's_sign": {"agree": 2, "disagree": 0}, "on_each_pair's_order": {"agree": 1, "disagree": 0}}, "HSE06 against r²SCAN": {"on_each_member's_sign": {"agree": 2, "disagree": 0}, "on_each_pair's_order": {"agree": 1, "disagree": 0}, "mean_difference": 0.03, "mean_absolute_difference_as_percent_of_the_mean_size": 0.0, "mean_absolute_difference_in_changes_between_members_as_percent_of_their_mean_size": 5.9}, "PBEsol against r²SCAN": {"on_each_member's_sign": {"agree": 2, "disagree": 0}, "on_each_pair's_order": {"agree": 1, "disagree": 0}, "mean_difference": 0.1, "mean_absolute_difference_as_percent_of_the_mean_size": 0.0, "mean_absolute_difference_in_changes_between_members_as_percent_of_their_mean_size": 5.9}}}, {"quantity": "shift from free Sn(NMe2)4's N bonded to 2 C and Sn, in eV", "methods_and_checks": ["Plane-wave PAW DFT in VASP 6.6.1, as the difference of total energies with and without a core hole, corrected on a surface for the hole's periodic images. Each functional takes the same structure, which r²SCAN+rVV10 in our DFT code relaxed, mostly from a learned potential's proposal. Each element's binding energies are tied to one measured line, so the functionals' agreement on their size shows little, and it's their changes between members that test them. The runs have a frozen core, and on our test molecules r²SCAN's 2p shifts of Al, Si, P and S were on average 6 to 7% larger than all-electron PySCF's, by up to 0.6 eV, and some metals' were off by as large a share or more. A small shift whose initial- and final-state parts nearly cancel can be off by a larger one. A member with unlike atoms of an element gives the sort that its note names. Unless the quantity names an element, that atom can be of another element from one member to the next, as the one that binds comes first. Outside metals each face has its own zero, its vacuum level, so a change of binding energy between faces includes that of their potentials, and spectra wouldn't show it as it stands. Members can differ in their site and coverage, and their own records have the known errors."], "members": [{"member": "α-cristobalite SiO₂(101) with 4.9 Si–CH₃ per nm²", "note": "1s of N in C2H6N, bonded to 2 C, and to Si of the surface; counted from free Sn(NMe2)4's N bonded to 2 C and Sn; its sort is unchecked against measurements", "r²SCAN": -0.24, "HSE06": -0.29, "PBEsol": -0.33}, {"member": "α-cristobalite SiO₂(101) with 2.4 OSiMe₃ and 2.4 OH per nm²", "note": "1s of N in C2H6N, bonded to 2 C, and to Si of the surface; counted from free Sn(NMe2)4's N bonded to 2 C and Sn; its sort is unchecked against measurements", "r²SCAN": -0.59, "HSE06": -0.61, "PBEsol": -0.64}], "agreement": {"margin": 0.1, "all methods": {"on_each_member's_sign": {"agree": 2, "disagree": 0}, "on_each_pair's_order": {"agree": 1, "disagree": 0}}, "HSE06 against r²SCAN": {"on_each_member's_sign": {"agree": 2, "disagree": 0}, "on_each_pair's_order": {"agree": 1, "disagree": 0}, "mean_difference": -0.035, "mean_absolute_difference_as_percent_of_the_mean_size": 8.4, "mean_absolute_difference_in_changes_between_members_as_percent_of_their_mean_size": 8.6}, "PBEsol against r²SCAN": {"on_each_member's_sign": {"agree": 2, "disagree": 0}, "on_each_pair's_order": {"agree": 1, "disagree": 0}, "mean_difference": -0.07, "mean_absolute_difference_as_percent_of_the_mean_size": 16.9, "mean_absolute_difference_in_changes_between_members_as_percent_of_their_mean_size": 11.4}}}, {"quantity": "C 1s binding energy from the clean face's vacuum level, in eV", "methods_and_checks": ["Plane-wave PAW DFT in VASP 6.6.1, as the difference of total energies with and without a core hole, corrected on a surface for the hole's periodic images. Each functional takes the same structure, which r²SCAN+rVV10 in our DFT code relaxed, mostly from a learned potential's proposal. Each element's binding energies are tied to one measured line, so the functionals' agreement on their size shows little, and it's their changes between members that test them. The runs have a frozen core, and on our test molecules r²SCAN's 2p shifts of Al, Si, P and S were on average 6 to 7% larger than all-electron PySCF's, by up to 0.6 eV, and some metals' were off by as large a share or more. A small shift whose initial- and final-state parts nearly cancel can be off by a larger one. A member with unlike atoms of an element gives the sort that its note names. Unless the quantity names an element, that atom can be of another element from one member to the next, as the one that binds comes first. Outside metals each face has its own zero, its vacuum level, so a change of binding energy between faces includes that of their potentials, and spectra wouldn't show it as it stands. Members can differ in their site and coverage, and their own records have the known errors."], "members": [{"member": "α-cristobalite SiO₂(101) with 4.9 Si–CH₃ per nm²", "note": "1s of C in C2H6N, bonded to 3 H and N; the mean of 2 at 290.05 and 2 at 290.95 in r²SCAN; its sort is unchecked against measurements", "r²SCAN": 290.5, "HSE06": 290.52, "PBEsol": 290.42}, {"member": "α-cristobalite SiO₂(101) with 2.4 OSiMe₃ and 2.4 OH per nm²", "note": "1s of C in C2H6N, bonded to 3 H and N; the mean of 2 at 289.64 and 2 at 290.71 in r²SCAN; its sort is unchecked against measurements", "r²SCAN": 290.17, "HSE06": 290.19, "PBEsol": 290.11}], "agreement": {"margin": 0.1, "all methods": {"on_each_member's_sign": {"agree": 2, "disagree": 0}, "on_each_pair's_order": {"agree": 1, "disagree": 0}}, "HSE06 against r²SCAN": {"on_each_member's_sign": {"agree": 2, "disagree": 0}, "on_each_pair's_order": {"agree": 1, "disagree": 0}, "mean_difference": 0.02, "mean_absolute_difference_as_percent_of_the_mean_size": 0.0, "mean_absolute_difference_in_changes_between_members_as_percent_of_their_mean_size": 0.0}, "PBEsol against r²SCAN": {"on_each_member's_sign": {"agree": 2, "disagree": 0}, "on_each_pair's_order": {"agree": 1, "disagree": 0}, "mean_difference": -0.07, "mean_absolute_difference_as_percent_of_the_mean_size": 0.0, "mean_absolute_difference_in_changes_between_members_as_percent_of_their_mean_size": 6.1}}}, {"quantity": "shift from free Sn(NMe2)4's C bonded to 3 H and N, in eV", "methods_and_checks": ["Plane-wave PAW DFT in VASP 6.6.1, as the difference of total energies with and without a core hole, corrected on a surface for the hole's periodic images. Each functional takes the same structure, which r²SCAN+rVV10 in our DFT code relaxed, mostly from a learned potential's proposal. Each element's binding energies are tied to one measured line, so the functionals' agreement on their size shows little, and it's their changes between members that test them. The runs have a frozen core, and on our test molecules r²SCAN's 2p shifts of Al, Si, P and S were on average 6 to 7% larger than all-electron PySCF's, by up to 0.6 eV, and some metals' were off by as large a share or more. A small shift whose initial- and final-state parts nearly cancel can be off by a larger one. A member with unlike atoms of an element gives the sort that its note names. Unless the quantity names an element, that atom can be of another element from one member to the next, as the one that binds comes first. Outside metals each face has its own zero, its vacuum level, so a change of binding energy between faces includes that of their potentials, and spectra wouldn't show it as it stands. Members can differ in their site and coverage, and their own records have the known errors."], "members": [{"member": "α-cristobalite SiO₂(101) with 4.9 Si–CH₃ per nm²", "note": "1s of C in C2H6N, bonded to 3 H and N; the mean of 2 at -0.92 and 2 at -0.02 in r²SCAN; counted from free Sn(NMe2)4's C bonded to 3 H and N; its sort is unchecked against measurements", "r²SCAN": -0.47, "HSE06": -0.47, "PBEsol": -0.52}, {"member": "α-cristobalite SiO₂(101) with 2.4 OSiMe₃ and 2.4 OH per nm²", "note": "1s of C in C2H6N, bonded to 3 H and N; the mean of 2 at -1.33 and 2 at -0.26 in r²SCAN; counted from free Sn(NMe2)4's C bonded to 3 H and N; its sort is unchecked against measurements", "r²SCAN": -0.79, "HSE06": -0.79, "PBEsol": -0.84}], "agreement": {"margin": 0.1, "all methods": {"on_each_member's_sign": {"agree": 2, "disagree": 0}, "on_each_pair's_order": {"agree": 1, "disagree": 0}}, "HSE06 against r²SCAN": {"on_each_member's_sign": {"agree": 2, "disagree": 0}, "on_each_pair's_order": {"agree": 1, "disagree": 0}, "mean_difference": 0.0, "mean_absolute_difference_as_percent_of_the_mean_size": 0.0, "mean_absolute_difference_in_changes_between_members_as_percent_of_their_mean_size": 0.0}, "PBEsol against r²SCAN": {"on_each_member's_sign": {"agree": 2, "disagree": 0}, "on_each_pair's_order": {"agree": 1, "disagree": 0}, "mean_difference": -0.05, "mean_absolute_difference_as_percent_of_the_mean_size": 7.9, "mean_absolute_difference_in_changes_between_members_as_percent_of_their_mean_size": 0.0}}}, {"quantity": "shift from the substrate's own line, of a surface atom that the species has changed, in eV", "methods_and_checks": ["Plane-wave PAW DFT in VASP 6.6.1, as the difference of total energies with and without a core hole, corrected on a surface for the hole's periodic images. Each functional takes the same structure, which r²SCAN+rVV10 in our DFT code relaxed, mostly from a learned potential's proposal. Each element's binding energies are tied to one measured line, so the functionals' agreement on their size shows little, and it's their changes between members that test them. The runs have a frozen core, and on our test molecules r²SCAN's 2p shifts of Al, Si, P and S were on average 6 to 7% larger than all-electron PySCF's, by up to 0.6 eV, and some metals' were off by as large a share or more. A small shift whose initial- and final-state parts nearly cancel can be off by a larger one. A member with unlike atoms of an element gives the sort that its note names. Unless the quantity names an element, that atom can be of another element from one member to the next, as the one that binds comes first. Outside metals each face has its own zero, its vacuum level, so a change of binding energy between faces includes that of their potentials, and spectra wouldn't show it as it stands. Members can differ in their site and coverage, and their own records have the known errors."], "members": [{"member": "α-cristobalite SiO₂(101) with 4.9 Si–CH₃ per nm²", "note": "2p3/2 of surface Si bonded to 3 O, and to N of the species; its sort is unchecked against measurements", "r²SCAN": -0.43, "HSE06": -0.42, "PBEsol": -0.42}, {"member": "α-cristobalite SiO₂(101) with 2.4 OSiMe₃ and 2.4 OH per nm²", "note": "2p3/2 of surface Si bonded to O and 2 C, and to N of the species; its sort is unchecked against measurements", "r²SCAN": -2.16, "HSE06": -2.16, "PBEsol": -2.01}], "agreement": {"margin": 0.1, "all methods": {"on_each_member's_sign": {"agree": 2, "disagree": 0}, "on_each_pair's_order": {"agree": 1, "disagree": 0}}, "HSE06 against r²SCAN": {"on_each_member's_sign": {"agree": 2, "disagree": 0}, "on_each_pair's_order": {"agree": 1, "disagree": 0}, "mean_difference": 0.005, "mean_absolute_difference_as_percent_of_the_mean_size": 0.4, "mean_absolute_difference_in_changes_between_members_as_percent_of_their_mean_size": 0.6}, "PBEsol against r²SCAN": {"on_each_member's_sign": {"agree": 2, "disagree": 0}, "on_each_pair's_order": {"agree": 1, "disagree": 0}, "mean_difference": 0.08, "mean_absolute_difference_as_percent_of_the_mean_size": 6.2, "mean_absolute_difference_in_changes_between_members_as_percent_of_their_mean_size": 8.1}}}]}